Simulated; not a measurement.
{"property": "adsorption energy", "adsorbate": "CoCp(CO)2", "adsorbate_name": "dicarbonyl(cyclopentadienyl)cobalt", "adsorbate_formula": "C7H5CoO2", "surface": "bare β-Ga₂O₃(010)", "series": ["Adsorption of CoCp(CO)2 on bare oxides, changing the oxide", "Adsorption of CoCp(CO)2 on β-Ga₂O₃(010), changing how the surface is ended"], "definition": "The energy of the slab with one adsorbate, less those of the relaxed clean slab and the free adsorbate, so that a negative one means binding. It has no zero-point, thermal or spin–orbit term.", "method": "Plane-wave PAW DFT, with a dipole correction and Gaussian smearing of 0.01 eV, extrapolated to none. r²SCAN+rVV10 relaxed the slabs at a cutoff of 570 eV with the Γ point. rev-vdW-DF2, RPBE-D3, HSE06-D3 and ωB97M-V are self-consistent single points on those structures, at 510 eV (570 for ωB97M-V). D3 is the dftd3 library's, with zero damping for RPBE and Becke–Johnson damping for HSE06. The free adsorbate is in a box, at Γ, relaxed from a conformer that the learned potential OrbMol chose. The DFT code's cutoffs are the middle of a smooth edge, and its single points have its search for lower electronic states. The slab's runs have no spin, and that with the adsorbate was tested for a magnetic state.", "slab": "The slab was cut from the bulk crystal, with 6 planes, of which the lowest 2 are held. Its back is bare and relaxed. Its cell has 48 Ga and 72 O, and one adsorbate on one side, which is 0.73 per nm².", "search": "The learned potential PET-MAD with D3 and another learned potential proposed poses from 240 starts and 48 further moves. DFT took a few steps in 14 trials, and went on to relax 1. The search was for the whole molecule, and didn't look for its reactions, whose products may lie much lower. A further search with PET-MAD, from 80 more starts, let the molecule's ligands slip on its metal, and DFT's trials include its best whole poses. Starts were put in contact, so a barrier may lie between the gas and a structure here.", "known_errors": "Against 25 measured energies of small molecules on bare MgO, TiO₂ and ZnO, r²SCAN+rVV10 passed our check. It missed them by 0.12 eV on average (20% of their mean), always binding too strongly, and changes between like cases by 0.08 eV (23%). The other methods' errors in the energies were 9% in rev-vdW-DF2, 17% in RPBE-D3, 24% in HSE06-D3 and 19% in ωB97M-V. None of those adsorbates had Co, so this case counts as unchecked. In 76 adsorptions of molecules on silicon and, less often, its oxide and nitride, mostly weak ones, the mean differences from our values corrected to CCSD(T) were 8% (0.05 eV) for r²SCAN+rVV10, 10% for rev-vdW-DF2, 12% for ωB97M-V, 15% for RPBE-D3 and 17% for HSE06-D3. In 70 random cases, two searches that were at least as thorough as this one differed by over 0.05 eV in five (by up to 1.2 eV, or about 50%), and in a sixth only one of them found a minimum with the molecule whole. So a lower structure is missed in a few per cent or more. In 25 cases, 1.3 to 2 times the area moved the energy by 0.02 eV on average (1%), and 0.19 at most. In 27 cases on nine crystalline faces, a slab half as thick again moved it by 0.01 eV on average (1%) and 0.08 at most, but on rutile TiO₂(110) the thickness moved it by up to 0.3 eV (12%).", "notes": ["The energies here count from a higher, metastable form."], "adsorption_energy_eV": {"r²SCAN+rVV10": -2.69, "rev-vdW-DF2": -2.34, "RPBE-D3": -2.05, "HSE06-D3": -2.69, "ωB97M-V": -2.6}, "agreement": "The 5 functionals agree on the sign. They span 0.64 eV, or 24% of r²SCAN+rVV10's value.", "in_r²SCAN+rVV10": {"geometry": {"about": "A bond here is a distance within 0.4 Å of the sum of two covalent radii, or 0.3 Å with H.", "binding": "1 of its C is bonded to 1 O of the surface; its Co is bonded to 1 Ga of the surface; 1 of its O is bonded to 1 Ga of the surface. Within the slab 2 Ga–O bonds opened and 2 Ga–O bonds formed.", "bonds_to_the_surface": {"adsorbate C (which had bonds to 1 Co and 1 O) to surface O (which had bonds to 3 Ga)": {"ang": [1.29], "bond_index_ICOBI": [1.27]}, "adsorbate Co (which had bonds to 7 C) to surface Ga (which had bonds to 4 O)": {"ang": [2.4], "bond_index_ICOBI": [0.53]}, "adsorbate O (which had bonds to 1 C) to surface Ga (which had bonds to 3 O)": {"ang": [1.9], "bond_index_ICOBI": [0.54]}}, "height_of_its_lowest_O_over_the_outermost_O_ang": 1.14, "its_most_changed_bonds_free_and_adsorbed_ang": {"Co–C": [[1.716, 1.913], [2.052, 2.086], [2.091, 2.072], [2.087, 2.106]], "C–O": [[1.15, 1.282], [1.15, 1.144]], "C–C": [[1.405, 1.425], [1.441, 1.424], [1.415, 1.427], [1.437, 1.427]]}, "angles_free_and_adsorbed_deg": {"at its bonded C": [[180.0], [123.1]]}, "largest_move_in_the_slab_but_for_H_ang": {"O": 2.64}, "shortest_distance_to_its_periodic_images_ang": 6.07}, "parts_of_the_energy_eV": {"straining_the_slab": 4.62, "straining_the_adsorbate": 2.49, "between_its_periodic_images_without_the_slab": -0.01, "joining_the_two_in_those_shapes": -9.79}, "rVV10's_term_within_the_whole_eV": -0.56, "bader_charges_e": {"net_on_the_adsorbate's_atoms": 0.54, "at_its_closest_bonds_before_and_after": {"adsorbate C (which had bonds to 1 Co and 1 O)": [0.97, 1.38], "surface O (which had bonds to 3 Ga)": [-1.25, -1.28], "adsorbate Co (which had bonds to 7 C)": [0.67, 0.57], "surface Ga (which had bonds to 4 O)": [1.92, 1.44]}}, "dipole_of_the_free_adsorbate_debye": 3.1, "shift_of_the_vacuum_level_on_adsorption_eV": -0.62, "structure": {"about": "In Å, from the slab's nearest atom, with z along the outward normal.", "cell_ang": [[11.595, 0.0, 0.0], [-2.913, 11.854, 0.0], [0.0, 0.0, 29.0]], "adsorbate": ["Co -1.04 2.54 0.56", "C 0.21 2.08 2.14", "C 0.97 2.65 1.08", "C 0.48 3.97 0.85", "C -0.60 4.20 1.76", "C -0.75 3.03 2.57", "H 0.33 1.08 2.53", "H 1.75 2.17 0.50", "H 0.88 4.69 0.15", "H -1.21 5.08 1.79", "H -1.49 2.88 3.33", "C -1.09 0.70 0.04", "O -2.18 0.05 -0.14", "C -2.76 2.76 0.64", "O -3.84 2.99 0.92"], "nearest_atoms_of_the_slab": ["O 0.00 0.00 0.00", "Ga -2.35 -1.38 -1.39", "O 1.88 5.63 -1.38", "O 2.16 1.38 -1.44", "Ga -0.98 3.79 -1.49", "O -3.70 1.76 -1.56", "O -1.03 5.61 -1.36", "Ga 1.22 -0.10 -1.39", "O -2.40 -0.34 -2.98", "O -3.90 -2.25 -1.32", "Ga 1.83 4.54 -2.83", "O -0.96 -2.60 -1.50", "Ga -2.71 1.54 -3.08", "O 0.27 3.57 -2.97", "Ga 1.96 7.36 -1.74", "O 0.26 -0.37 -2.97", "Ga -5.30 1.11 -1.71", "O 4.77 1.97 -1.33", "O -3.94 5.69 -1.39", "O -2.34 3.51 -2.97", "Ga 3.21 1.48 -2.91"]}}, "orbital_levels_from_the_vacuum_eV": {"about": "A thin slab's edges differ from a thick crystal's, and may be those of either face. An empty level within 1.2 eV of the vacuum is left out.", "r²SCAN+rVV10": {"clean_slab_over_the_whole_zone": {"highest_filled": -6.41, "lowest_empty": -4.49}, "free_adsorbate": {"highest_filled": -5.24, "lowest_empty": -2.22}, "with_the_adsorbate_on_the_mesh": {"highest_filled": -5.73, "lowest_empty": -3.77, "shares_of_those_on_the_adsorbate": [0.01, 0.02]}}, "HSE06": {"clean_slab_over_the_whole_zone": {"highest_filled": -7.19, "lowest_empty": -4.08}, "free_adsorbate": {"highest_filled": -5.78, "lowest_empty": -1.35}, "with_the_adsorbate_on_the_mesh": {"highest_filled": -6.44, "lowest_empty": -3.42, "shares_of_those_on_the_adsorbate": [0.68, 0.02]}}}, "runs_below": "They are those on the slab with its adsorbate, and any that ran out of memory. The references' had like inputs, and are left out with their warnings. The first steps were stopped after six on purpose, which the DFT code can call a failure.", "run_times": ["relaxations with a learned potential, and not DFT (135 atoms): 38 s on one shared H100.", "search for poses with the learned potential PET-MAD-S 1.6.0 and D3, 2 runs (135 atoms): 1,265 to 1,889 s each on 16 vCPUs (AMD EPYC).", "r²SCAN+rVV10 first steps from several poses in the DFT code, 4 runs (135 atoms): 258 to 522 s each on 8 vCPUs (AMD EPYC, Intel Xeon).", "r²SCAN+rVV10 relaxation, 2 runs (135 atoms): 398 to 617 s each on 8 vCPUs (Intel Xeon).", "r²SCAN+rVV10 single point (135 atoms): 553 s on 8 vCPUs (AMD EPYC).", "rev-vdW-DF2 and RPBE single points (135 atoms): 88 s on 8 vCPUs (Intel Xeon).", "HSE06 single point (135 atoms): 653 s on 8 vCPUs (AMD EPYC).", "run in the DFT code that needed more memory: 1,948 s on 8 vCPUs (Intel Xeon).", "ωB97M-V single point (135 atoms): 2,422 s on 16 vCPUs (Intel Xeon)."]}